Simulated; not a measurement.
{"formula": "Tl3CrNp2Te6", "space_group": "C2/m", "property": "relaxed structure and formation energy", "method": {"name": "r²SCAN+rVV10", "program": "dft", "known_error": "On compounds of Pa to Cm in our tests, with or without rVV10, it missed over 50 measured formation enthalpies by 0.07 to 0.08 eV per atom and 147 volumes by 2.2% on average."}, "notes": ["A learned potential took the relaxation's first steps, and DFT finished it. No distortion of lower symmetry was looked for, except any that an order of spins or orbitals brings, so the crystal may be unstable against one.", "The values with spin–orbit coupling rest on a further run, with no atom moved and the spins started along c. All the others leave it out. With Pa to Cm we haven't tested the coupling's effect on the formation energy against measurement, and it can differ much between functionals and between programs.", "The hull is built from a list of measured and predicted phases of these elements, in the same method. Most of those were relaxed by a learned potential and then loosely by DFT, which in a few left the potential's cell as it was.", "In our tests the cohesive energies of 22 transition metals missed by 0.4 eV per atom on average, and a compound carries its elements' errors in proportion.", "In our tests the cohesive energies of Th to Cm missed by up to 1 eV per atom.", "Without spin–orbit coupling, which lowers free atoms of Tl, Pb, Bi and Po, the cohesive energy is too high.", "A label such as Tl1 counts that element's sites, in the structure's order.", "Our list of phases has no other structure of this formula, so none was compared.", "A partly filled 5f shell has several states in r²SCAN, and a calculation can end in one that is up to 0.1 eV per atom above the lowest, with another gap and another ranking of the magnetic orders. In our tests, r²SCAN's volumes for metals with moments on uranium, plutonium or americium ran from 6% too small to 15% too large.", "The moments on neptunium are the spins alone, without the orbital moment, which opposes the spin and is usually as large or larger. The real moments on neptunium, and their order, may be quite different, and in many such metals they vanish.", "Neptunium has no stable isotope, so this crystal is radioactive.", "r²SCAN+rVV10 can give a metal moments that are too large, or that the real one lacks, and can choose the wrong order."], "caution": "Some of these results are doubtful; see the notes after them.", "structure": {"cell": {"a": 7.565, "b": 13.195, "c": 8.398, "beta": 107.77}, "sites": [["Tl", "2a", 0, 0, 0], ["Tl", "4g", 0, 0.3191, 0], ["Cr", "2d", 0, 0.5, 0.5], ["Np", "4h", 0, 0.1626, 0.5], ["Te", "4i", 0.2671, 0, 0.7207], ["Te", "8j", 0.2184, 0.347, 0.7054]], "relaxed_in": "r²SCAN+rVV10", "before_relaxation": {"source": "a calculated one from the Alexandria database", "space_group": "C2/m", "cell": {"a": 7.538, "b": 13.049, "c": 8.556, "beta": 107.17}, "sites": [["Tl", "2a", 0, 0, 0], ["Tl", "4g", 0, 0.3256, 0], ["Cr", "2d", 0, 0.5, 0.5], ["Np", "4h", 0, 0.1652, 0.5], ["Te", "4i", 0.2559, 0, 0.711], ["Te", "8j", 0.2237, 0.3432, 0.7032]]}}, "values": {"formation_energy_eV_per_atom": -0.773, "energy_above_hull_meV_per_atom": 48, "cohesive_energy_eV_per_atom": 3.75, "band_gap_eV": 0.0, "states_at_fermi_level_per_eV_per_atom": 0.09, "unenhanced_sommerfeld_coefficient_mJ_per_K2_per_mol_of_atoms": 0.21, "density_g_per_cm3": 7.92, "volume_Å3_per_atom": 33.26, "magnetic_order": "ferromagnetic", "kind_of_order_is_decided_in_this_method": false, "net_moment_μB_per_formula_unit": 11.0, "formation_energy_with_spin_orbit_eV_per_atom": -0.708, "band_gap_with_spin_orbit_eV": 0.0, "states_at_fermi_level_with_spin_orbit_per_eV_per_atom": 0.16, "dimensions_of_bonding": 3, "is_polar": false, "nearest_neighbours_Å": {"Cr–Te": 2.84, "Np–Te": 3.13, "Tl–Te": 3.39}, "neighbours": {"Tl1": "6 Te (4 at 3.39 and 2 at 3.53 Å) [TlTe₆ octahedron, angles 73 to 107°]", "Tl2": "6 Te (2 at 3.39, 2 at 3.43 and 2 at 3.50 Å) [TlTe₆ octahedron, angles 72 to 105°]", "Cr": "6 Te (4 at 2.84 and 2 at 2.92 Å) [CrTe₆ octahedron]", "Np": "6 Te (2 at 3.13 and 4 at 3.14 Å) [NpTe₆ octahedron, angles 79 to 94°]", "Te1": "1 Cr at 2.92 Å, 2 Np at 3.14 Å and 3 Tl (2 at 3.43 and 1 at 3.53 Å)", "Te2": "1 Cr at 2.84 Å, 2 Np at 3.13 and 3.14 Å and 3 Tl (2 at 3.39 and 1 at 3.50 Å)"}, "lowest_mixture_of_other_formulas": [{"formula": "TlNpTe2", "space_group": "R-3m", "share_of_atoms": 0.667, "formation_energy_eV_per_atom": -1.017, "structure_is_from": "OQMD"}, {"formula": "TlCrTe2", "space_group": "P-3m1", "share_of_atoms": 0.333, "formation_energy_eV_per_atom": -0.432, "structure_is_from": "the Materials Project"}], "energy_above_that_mixture_meV_per_atom": 48}, "notes_on_the_results": {"notes": ["The states at the Fermi level are averaged over about 0.1 eV. Its bands overlap so little that this average may be what gives it most of them, so they and the Sommerfeld coefficient are only rough.", "Through its 6 Te, each Tl shares edges with 6 Tl, 2 Cr and 4 Np, and corners with 2 Cr and 4 Np. Through its 6 Te, Cr shares edges with 6 Tl and 6 Np, and corners with 6 Tl. Through its 6 Te, Np shares edges with 6 Tl, 3 Cr and 3 Np, and corners with 6 Tl.", "The formation energy is relative to hcp Tl, antiferromagnetic bcc Cr, α-Np and trigonal Te.", "The magnetic order is undecided, since an order that lay near or below parallel spins in rougher runs has no final run on this structure.", "A distortion to a lower symmetry strains the crystal by up to 0.7% and shifts atoms by up to 0.02 Å, which is averaged out in the structure that is given.", "It has no gap, as the valence and conduction bands overlap, by at least 0.09 eV. DFT can miss strong correlation in the 5f bands of neptunium, so the real states at the Fermi level may be quite different.", "With spin–orbit coupling it has no gap, as the valence and conduction bands, of both spins together, overlap by at least 0.13 eV. Without it there is none, as they overlap by at least 0.09 eV. The two overlaps come from different k-points, so a change in them needn't all be the coupling's.", "Its bands, in r²SCAN+rVV10, touch or overlap only slightly, and that functional can close a real gap."]}, "run_times": {"relaxation_and_ground_state": ["The learned potential PET-OMat, first guess at the structure, which DFT may not use (12 atoms): 13 s on 4 vCPUs (AMD EPYC).", "r²SCAN+rVV10 single point (12 atoms, 3×3×3 k-mesh, spin-polarised): 5.1 min on 4 vCPUs (Intel Xeon).", "r²SCAN+rVV10 single point, 19 runs (spin-polarised): from 49 s (12 atoms, 108 k-points, light settings) to 15 min (24 atoms, 90 k-points, light settings) on 16 vCPUs, summing to 75 min.", "r²SCAN+rVV10 relaxation, 7 runs (spin-polarised): from 5.9 min (12 atoms, 240 k-points, 5 steps) to 53 min (24 atoms, 60 k-points, 9 steps) on 16 vCPUs (Intel Xeon), summing to 2.4 h.", "r²SCAN+rVV10 relaxation, 2 runs (24 atoms, spin-polarised): 1.8 h (120 k-points, 2 steps) and 4.0 h (60 k-points, 10 steps) on 32 vCPUs (Intel Xeon).", "r²SCAN+rVV10 relaxation, with its SCF unconverged, 2 runs (24 atoms, spin-polarised): 36 min (60 k-points) and 1.7 h (120 k-points) on 16 vCPUs (Intel Xeon).", "r²SCAN+rVV10 single point with band energies, 5 runs (12 atoms, 252 k-points, spin-polarised): from 7.8 min (bands at 67 k-points) to 14 min (bands at 60 k-points) on 16 vCPUs (Intel Xeon), summing to 59 min.", "r²SCAN+rVV10 single point with density of states (12 atoms, 48 k-points, 384-point k-mesh for the density of states, spin-polarised): 3.2 min on 16 vCPUs (Intel Xeon).", "r²SCAN+rVV10+SOC single point with density of states (12 atoms, 48 k-points, 384-point k-mesh for the density of states): 62 min on 16 vCPUs (Intel Xeon).", "r²SCAN+rVV10+SOC single point with band energies (12 atoms, 48 k-points, bands at 21 k-points): 32 min on 16 vCPUs (Intel Xeon).", "Together these used 325 vCPU-hours."]}}